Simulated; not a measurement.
{"formula": "KPu2F11", "space_group": "Ibam", "property": "magnetic ordering temperature, exchange couplings and magnons", "method": {"name": "r²SCAN+U (U = 1 eV on Pu) fit to collinear orders' energies, with a classical Monte Carlo", "program": "The DFT code and UppASD 6.0.2", "known_error": "Our tests had too few crystals with such spins to give its error."}, "notes": ["The couplings are from the energies of collinear orders, with the relaxed crystal held. 13 runs were made, in cells of up to 56 atoms. The k-meshes have 8 to 16 points.", "The Curie–Weiss temperature is much rougher than an ordering temperature, and can have the wrong sign where couplings compete.", "With the same couplings, quantum spins S would have mean-field and Curie–Weiss temperatures (S + 1)/S times as large as these classical ones.", "With a U the couplings and magnons may still be too strong. Classical spins order too low, which can hide that in the temperature.", "The remaining notes are on the crystal's structure and ground state.", "An order of f orbitals can distort a crystal far more here than it really does.", "r²SCAN+U can choose the wrong magnetic order, or give one to a crystal that really has none."], "caution": "Some of these results are doubtful; see the notes after them.", "structure": {"cell": {"a": 9.658, "b": 9.756, "c": 11.67}, "sites": [["K", "4a", 0, 0, 0.25], ["Pu", "8j", 0.1617, 0.3371, 0], ["F", "4d", 0.5, 0, 0], ["F", "8j", 0.1882, 0.691, 0], ["F", "16k", 0.0617, 0.2284, 0.1244], ["F", "16k", 0.23, 0.0616, 0.3761]], "relaxed_in": "r²SCAN+U (U = 1 eV on Pu)", "starting_structure": "a calculated one from the Alexandria database"}, "values": {"neel_temperature_K": null}, "ground_state": {"method": "r²SCAN+U", "program": "dft", "energy_above_hull_meV_per_atom": 0, "magnetic_order": "antiferromagnetic"}, "notes_on_the_results": {"notes": ["Because of the f moments of Pu, none of the figures below is given as a value.", "They are fitted to E = −Σ J e·e over pairs of unit vectors, so a positive J favours parallel spins. There are 7 couplings, out to 7.3 Å, which take in those of longer bonds. Of the couplings, 2 are too small to tell from none, and taken as none. The fit has no separate term for one bond within that reach, at 7.28 Å, so its coupling is either missing or taken in by others. The fit misses the energies by 0.00 meV per spin, where those energies span 2.2 meV per spin. The spins are Pu 3.0 μB, by the orders' net moments. Spin–orbit coupling is left out, and the functional describes the f moments of Pu badly, so what follows may be far from the truth.", "The chief couplings in meV, each with the first atom's number of such neighbours and how their spins lie: Pu–Pu −2.16 (1 at 4.46 Å, opposed), 0.00 (2 at 5.12 Å, opposed), 0.00 (2 at 5.17 Å, parallel), 0.00 (2 at 6.62 Å, parallel), 0.00 (2 at 6.64 Å, opposed).", "All of one atom's couplings add up to: Pu +2.16 meV. In such a sum each counts as positive where it favours this order. In the model, parallel spins lie 2.2 meV per spin above this order, with the structure held.", "This order isn't quite stable in the model, but cooling it in UppASD finds nothing that is lower by a thousandth of its energy.", "In a classical Monte Carlo (UppASD) it is disordered even at a twenty-fifth of the 8.4 K of mean field, so no ordering temperature or magnons are given. Its couplings of over a twentieth of the strongest join the spins only into small groups. The Curie–Weiss temperature is −8.5 K for these classical spins.", "The remaining notes are on the crystal's structure and ground state.", "The ground state's moments on plutonium are the spins alone, without the orbital moments that spin–orbit coupling brings. The real moments on plutonium, and their order, may be quite different, or they may vanish."]}, "run_times": {"this_property": ["r²SCAN+U single point, 3 runs (28 atoms, 16 k-points, spin-polarised): 93 s to 1.8 min each on 4 vCPUs (Intel Xeon), summing to 5.2 min.", "r²SCAN+U single point, 10 runs (spin-polarised): from 23 s to 1.7 min (both of those: 56 atoms, 8 k-points) on 16 vCPUs, summing to 8.8 min.", "UppASD, classical Heisenberg Monte Carlo temperature scan with the model's ground state and spin waves (4 spins and 18 couplings per cell, supercells of some thousands of spins): 8 s on 16 vCPUs (Intel Xeon).", "Together these used 2.7 vCPU-hours."]}}